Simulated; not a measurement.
{"formula": "ZnNiP4O12", "space_group": "C2/c", "property": "phonon spectrum", "method": {"name": "harmonic phonons by finite displacements in r²SCAN+U", "program": "The DFT code for the forces and phonopy 4.13 for the interpolation, with our own scripts for the force constants and sums", "known_error": "In our tests of r²SCAN on magnetic insulators, mostly with a U, the highest optical frequency at Γ, without any longitudinal shift, was typically 1% from the measured one and at worst 35% (17 crystals), and the entropy, which lacks the spins' part, up to 22% too low (4)."}, "notes": ["The force constants are from frozen waves at 6 distinct wavevectors, on a superlattice that is at least 14 Å across.", "The LO–TO splitting is from Born charges and ε∞ found by perturbation theory with PBEsol+U, on the crystal as relaxed in PBEsol+U, with a U of 6.2 eV on Ni, so the longitudinal modes and the highest frequency are less sure than the rest.", "The optical frequencies at Γ are without the shift of the longitudinal modes.", "The sums over the modes are given whether or not the crystal survives to each temperature, and leave out anharmonicity, thermal expansion and the spins' part.", "An instability between the calculated wavevectors could be missed, as could a weak one to a uniform strain.", "The Debye temperature is that of a Debye spectrum with the same mean frequency, and can lie far from the usual one, which rests on the sound waves.", "The dispersion's lines are in the reciprocal axes of the conventional cell, and run from Γ up to the wave that doubles the primitive cell. A point with * is interpolated, which is least sure for the lowest branches, and can make a real mode imaginary. At ζ = 0 the longitudinal modes have their shift for that direction. Only the lowest and the highest modes are listed, and … stands for the rest.", "Wavevectors q are in the reciprocal axes of the conventional cell.", "The remaining notes are on the crystal's structure and ground state.", "In our tests on oxides of divalent Mn or Ni, the gap in r²SCAN with a U was mostly too narrow, by up to 1.8 eV.", "r²SCAN+U can choose the wrong magnetic order, or give one to a crystal that really has none."], "structure": {"cell": {"a": 11.695, "b": 8.265, "c": 9.898, "beta": 118.53}, "sites": [["Zn", "4e", 0, 0.5514, 0.25], ["Ni", "4c", 0.25, 0.25, 0], ["P", "8f", 0.01, 0.2374, 0.4777], ["P", "8f", 0.1966, 0.0071, 0.6981], ["O", "8f", 0.034, 0.3808, 0.4074], ["O", "8f", 0.0498, 0.2563, 0.9174], ["O", "8f", 0.0749, 0.1093, 0.1536], ["O", "8f", 0.1447, 0.1433, 0.5677], ["O", "8f", 0.2019, 0.4148, 0.8232], ["O", "8f", 0.2344, 0.0749, 0.8508]], "relaxed_in": "r²SCAN+U (U = 2.4 eV on Ni)", "starting_structure": "a calculated one from the Materials Project"}, "values": {"has_imaginary_modes": false, "highest_frequency_cm-1": 1378, "optical_frequencies_at_gamma_cm-1": [73, 88, 94, 97, 102, 104, 126, 132, 135, 143, 143, 143, 148, 162, 167, 167, 175, 181, 187, 194, 204, 206, 207, 211, 221, 224, 230, 236, 242, 243, 245, 256, 266, 278, 280, 294, 307, 314, 325, 329, 335, 342, 345, 346, 346, 368, 369, 381, 386, 401, 405, 409, 413, 432, 443, 448, 450, 454, 458, 494, 495, 501, 514, 530, 533, 545, 564, 567, 567, 575, 582, 594, 601, 658, 677, 708, 709, 731, 734, 786, 810, 914, 914, 997, 1008, 1010, 1024, 1033, 1039, 1061, 1072, 1079, 1097, 1105, 1105, 1128, 1148, 1279, 1281, 1282, 1285, 1291, 1311, 1327, 1339], "highest_longitudinal_frequency_at_gamma_cm-1": 1364, "frequencies_at_zone_boundary_cm-1": {"q = (1, 0, 0)": [56, 73, 89, 96, 97, 104, 105, 110, 118, 120, 127, 129, 138, 147, 148, 151, 162, 164, 166, 172, 183, 190, 197, 200, 206, 211, 216, 216, 222, 222, 224, 244, 247, 254, 257, 259, 272, 286, 291, 293, 316, 330, 331, 335, 343, 348, 352, 356, 364, 367, 389, 392, 401, 405, 405, 413, 438, 439, 439, 441, 451, 457, 486, 494, 507, 517, 530, 546, 546, 558, 564, 570, 578, 590, 595, 602, 666, 672, 704, 717, 728, 756, 779, 804, 914, 914, 990, 1006, 1029, 1035, 1051, 1062, 1071, 1097, 1101, 1102, 1104, 1108, 1120, 1141, 1271, 1276, 1291, 1291, 1292, 1302, 1319, 1378], "q = (0, 0, 1/2)": [62, 62, 71, 71, 80, 80, 107, 107, 110, 110, 123, 123, 146, 146, 152, 152, 163, 163, 165, 165, 177, 177, 201, 201, 206, 206, 220, 220, 233, 233, 240, 240, 250, 250, 260, 260, 279, 279, 291, 291, 325, 325, 335, 335, 340, 340, 353, 353, 360, 360, 388, 388, 407, 407, 408, 408, 439, 439, 446, 446, 457, 457, 500, 500, 516, 516, 530, 530, 563, 563, 567, 567, 580, 580, 599, 599, 668, 668, 713, 713, 733, 733, 798, 798, 914, 914, 1012, 1012, 1022, 1022, 1041, 1041, 1068, 1068, 1094, 1094, 1105, 1105, 1139, 1139, 1278, 1278, 1290, 1290, 1313, 1313, 1348, 1348], "q = (1/2, 1/2, 1/2)": [64, 74, 77, 89, 90, 92, 97, 101, 114, 118, 124, 132, 137, 138, 145, 153, 160, 163, 168, 175, 188, 194, 200, 201, 202, 211, 213, 215, 226, 228, 231, 238, 239, 243, 253, 265, 271, 286, 286, 303, 320, 329, 334, 340, 347, 348, 348, 350, 367, 379, 381, 388, 400, 402, 403, 406, 435, 435, 442, 452, 454, 455, 502, 507, 511, 519, 525, 534, 552, 557, 570, 570, 582, 583, 600, 600, 665, 665, 709, 712, 731, 744, 794, 800, 914, 914, 1001, 1005, 1029, 1030, 1046, 1064, 1070, 1073, 1088, 1089, 1109, 1119, 1126, 1140, 1277, 1285, 1289, 1294, 1296, 1316, 1321, 1367], "q = (1/2, 1/2, 0)": [70, 71, 76, 83, 95, 97, 100, 103, 105, 117, 128, 136, 138, 142, 153, 156, 164, 164, 166, 169, 172, 182, 189, 199, 200, 207, 212, 216, 227, 227, 238, 245, 246, 250, 256, 259, 277, 287, 287, 297, 320, 321, 336, 339, 341, 350, 353, 353, 373, 374, 381, 388, 402, 408, 408, 409, 432, 437, 442, 451, 453, 454, 494, 499, 512, 520, 528, 531, 556, 567, 567, 570, 579, 586, 597, 601, 660, 672, 704, 713, 727, 748, 796, 800, 914, 914, 996, 999, 1024, 1034, 1057, 1064, 1066, 1073, 1087, 1100, 1112, 1119, 1135, 1140, 1276, 1279, 1284, 1285, 1307, 1312, 1321, 1364], "q = (1, 0, 1/2)": [72, 72, 78, 78, 102, 102, 119, 119, 125, 125, 127, 127, 141, 141, 155, 155, 160, 160, 169, 169, 182, 182, 191, 191, 204, 204, 218, 218, 223, 223, 227, 227, 249, 249, 265, 265, 280, 280, 294, 294, 326, 326, 338, 338, 343, 343, 351, 351, 366, 366, 388, 388, 402, 402, 407, 407, 437, 437, 443, 443, 453, 453, 499, 499, 521, 521, 525, 525, 552, 552, 566, 566, 586, 586, 598, 598, 666, 666, 712, 712, 738, 738, 795, 795, 914, 914, 1007, 1007, 1022, 1022, 1066, 1066, 1076, 1076, 1095, 1095, 1107, 1107, 1128, 1128, 1278, 1278, 1286, 1286, 1303, 1303, 1350, 1350]}, "dispersion_cm-1": {"(ζ, 0, 0)": {"ζ = 0": [0, 0, 0, 73, 88, 95, 97, 102, 105, 126, 133, 135, 143, 143, 143, 160, 165, 167, "…", 1285, 1292, 1311, 1327, 1339], "ζ = 1/2*": [42, 55, 72, 78, 88, 95, 101, 110, 112, 117, 128, 129, 140, 143, 155, "…", 1293, 1296, 1303, 1315, 1365], "ζ = 1": [56, 73, 89, 96, 97, 104, 105, 110, 118, 120, 127, 129, 138, 147, 148, "…", 1291, 1292, 1302, 1319, 1378]}, "(0, ζ, 0)": {"ζ = 0": [0, 0, 0, 73, 88, 94, 97, 103, 105, 126, 132, 135, 143, 143, 145, 148, 162, 167, "…", 1289, 1291, 1311, 1339, 1364], "ζ = 1/2*": [69, 74, 82, 87, 93, 94, 104, 107, 112, 121, 130, 133, 139, 142, 147, "…", 1286, 1297, 1313, 1326, 1370], "ζ = 1": [56, 73, 89, 96, 97, 104, 105, 110, 118, 120, 127, 129, 138, 147, 148, "…", 1291, 1292, 1302, 1319, 1378]}, "(0, 0, ζ)": {"ζ = 0": [0, 0, 0, 73, 88, 96, 97, 102, 105, 126, 132, 135, 143, 143, 143, 153, 162, 167, "…", 1285, 1311, 1327, 1339, 1347], "ζ = 1/4*": [32, 40, 51, 77, 82, 93, 95, 103, 112, 119, 127, 129, 144, 145, 150, "…", 1287, 1311, 1321, 1344, 1348], "ζ = 1/2": [62, 62, 71, 71, 80, 80, 107, 107, 110, 110, 123, 123, 146, 146, 152, 152, 163, 163, 165, 165, 177, 177, 201, 201, 206, 206, 220, 220, 233, 233, "…", 1139, 1139, 1278, 1278, 1290, 1290, 1313, 1313, 1348, 1348]}}, "density_of_states": {"bin_width_cm-1": 100, "percent_of_modes": [6, 16, 15, 12, 10, 11, 3, 5, 1, 3, 8, 4, 4, 3]}, "mean_frequency_cm-1": 522, "mean_frequency_by_element_cm-1": {"Zn": 166, "Ni": 224, "P": 644, "O": 536}, "debye_temperature_of_the_mean_frequency_K": 1002, "widest_gap_cm-1": 122, "branch_groups": [{"branches": 56, "range_cm-1": [0, 413], "kinetic_energy_percent": {"O": 65, "P": 14, "Zn": 11, "Ni": 10}}, {"branches": 6, "range_cm-1": [431, 460], "kinetic_energy_percent": {"O": 69, "P": 30}}, {"branches": 14, "range_cm-1": [486, 602], "kinetic_energy_percent": {"O": 76, "P": 23}}, {"branches": 2, "range_cm-1": [658, 677], "kinetic_energy_percent": {"O": 52, "P": 47}}, {"branches": 2, "range_cm-1": [704, 717], "kinetic_energy_percent": {"P": 62, "O": 38}}, {"branches": 2, "range_cm-1": [726, 756], "kinetic_energy_percent": {"O": 51, "P": 49}}, {"branches": 2, "range_cm-1": [779, 810], "kinetic_energy_percent": {"P": 71, "O": 29}}, {"branches": 2, "range_cm-1": [913, 914], "kinetic_energy_percent": {"O": 87, "P": 13}}, {"branches": 14, "range_cm-1": [990, 1149], "kinetic_energy_percent": {"O": 77, "P": 23}}, {"branches": 8, "range_cm-1": [1271, 1378], "kinetic_energy_percent": {"O": 60, "P": 40}}], "zero_point_energy_meV_per_atom": 97.1, "vibrational_free_energy_meV_per_atom": {"50 K": 97, "100 K": 96, "200 K": 89, "298 K": 75, "600 K": 4, "1000 K": -140}, "vibrational_entropy_J_per_K_mol_atoms": {"50 K": 1.0, "100 K": 3.8, "200 K": 10.1, "298 K": 15.7, "600 K": 28.7, "1000 K": 40.2}, "isochoric_heat_capacity_J_per_K_mol_atoms": {"50 K": 2.3, "100 K": 6.3, "200 K": 12.2, "298 K": 15.8, "600 K": 21.2, "1000 K": 23.3}, "isochoric_specific_heat_at_298_K_J_per_g_K": 0.646, "mean_on_site_force_constant_N_per_m": {"Zn": 132, "Ni": 206, "P": 1037, "O": 399}, "rms_displacement_along_one_axis_at_298_K_Å": {"Zn": 0.085, "Ni": 0.074, "P": 0.073, "O": 0.101}, "rms_displacement_along_one_axis_at_0_K_Å": {"Zn": 0.043, "Ni": 0.04, "P": 0.04, "O": 0.059}, "rms_displacement_by_axis_at_298_K_Å": {"Zn": {"a": 0.089, "b": 0.079, "c": 0.09}, "Ni": {"a": 0.076, "b": 0.074, "c": 0.073}, "P": {"a": 0.074, "b": 0.071, "c": 0.078}, "O": {"a": 0.099, "b": 0.103, "c": 0.101}}}, "ground_state": {"method": "r²SCAN+U", "program": "dft", "energy_above_hull_meV_per_atom": 2, "magnetic_order": "antiferromagnetic"}, "notes_on_the_results": {"notes": ["The zone's boundary is listed only where a wave doubles the cell. The softest mode there has 73% of its kinetic energy on O, 14% on Zn and 10% on Ni. O moves furthest.", "The forces are those of its calculated antiferromagnetic order at 0 K."]}, "run_times": {"this_property": ["r²SCAN+U single point, 254 runs (spin-polarised): from 32 s (36 atoms, 32 k-points) to 4.4 min (72 atoms, 16 k-points) on 16 vCPUs, summing to 6.1 h.", "PBEsol+U single point, 2 runs (36 atoms, spin-polarised): 12 s (30 k-points) and 40 s (100 k-points) on 16 vCPUs (AMD EPYC).", "PBEsol+U relaxation (36 atoms, 30 k-points, spin-polarised, 7 steps): 28 s on 16 vCPUs (AMD EPYC).", "PBEsol+U single point with band energies, 2 runs (36 atoms, 100 k-points, spin-polarised): 54 s (bands at 100 k-points) and 61 s (bands at 123 k-points) on 16 vCPUs (AMD EPYC).", "PBEsol+U DFPT permittivity and Born charges with their ground state (36 atoms, 30 k-points, spin-polarised): 5.7 min on 16 vCPUs (AMD EPYC).", "phonopy, phonon spectrum and thermal properties from given force constants (36 atoms): 21 s on 4 vCPUs (AMD EPYC).", "phonopy, phonon density of states from given force constants (36 atoms): 8 s on 4 vCPUs (AMD EPYC).", "phonopy, phonon dispersion from given force constants (36 atoms): 2 s on 4 vCPUs (AMD EPYC).", "Together these used 100 vCPU-hours."]}}